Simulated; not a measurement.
{"formula": "Sr2Co2As2N", "space_group": "C2/m", "property": "Bader charges", "method": {"name": "r²SCAN, with Bader's analysis of the density", "program": "our DFT code", "known_error": "In our tests on over 100 crystals, our DFT code's and VASP's mean charges of an element differed by 0.01 e in the median, and by about 0.3 e at most, in perchlorates, where our DFT code's match a calculation with all the electrons."}, "notes": ["A Bader charge is not an oxidation state: in a salt it's usually smaller, and in an alloy it also counts how the atoms share the space.", "Our own script averages the atoms' charges, and gives any maximum of the density on a bond between two like atoms of a non-metal or metalloid to those atoms.", "Electrons between the atoms, as in an electride, count as an atom's unless the density has a maximum there.", "The remaining notes are on the crystal's structure and ground state.", "r²SCAN can give a metal moments that are too large, or that the real one lacks, and can choose the wrong order."], "caution": "The crystal's structure or ground state is in some doubt; see the notes after the results.", "structure": {"cell": {"a": 11.323, "b": 3.959, "c": 7.137, "beta": 124.13}, "sites": [["Sr", "4i", 0.4455, 0, 0.6996], ["Co", "4i", 0.1767, 0, 0.0673], ["As", "4i", 0.1886, 0, 0.7411], ["N", "2a", 0, 0, 0]], "relaxed_in": "r²SCAN", "starting_structure": "a calculated one from the Alexandria database"}, "values": {"mean_charges_e": {"Sr": 1.42, "Co": 0.4, "As": -1.1, "N": -1.42}, "mean_basin_volumes_Å3": {"Sr": 18.2, "Co": 13.2, "As": 27.6, "N": 14.3}}, "ground_state": {"method": "r²SCAN", "program": "our DFT code", "energy_above_hull_meV_per_atom": 0, "magnetic_order": "antiferromagnetic"}, "notes_on_the_results": {"notes": ["The remaining notes are on the crystal's structure and ground state.", "In its magnetic order, a distortion strains the crystal by up to 1.2% and shifts atoms by up to 0.08 Å, which is averaged out in the structure that is given."]}, "run_times": {"this_property": ["Our DFT code, r²SCAN single point with Bader charges (14 atoms, 432 k-points, spin-polarised): 1.7 min on 16 vCPUs (AMD EPYC)."]}}